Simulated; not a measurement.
{"series": "Ir(CH2CHCH2)2* → Ir(CH2CHCH2)(CH2CCH2)* + H*, on the clean faces of conductors", "what_changes": "the face", "about": "These values are gathered from the members' own records, and the series may have further members that aren't given here. A pair of members is compared in the methods that have both. The methods disagree on it if two put it in opposite orders, each by more than any stated margin, and it's otherwise too close to tell if one is within that margin. Signs are counted likewise. A percentage is null where the mean size is within the margin. Agreement between methods doesn't show that they're right.", "quantities": [{"quantity": "the reaction's energy, in eV", "methods_and_checks": ["Plane-wave PAW DFT. rev-vdW-DF2 made the structures and vibrations, from starts that learned potentials proposed, and r²SCAN+rVV10, optB88-vdW and RPBE are single points on those structures. optB88-vdW is close kin to rev-vdW-DF2, so their agreement shows little, and RPBE has no dispersion, so it binds large fragments too weakly. A star marks what is adsorbed. Each fragment is alone in its cell on a clean face, where a film that grows is crowded and rough. Energies are electronic, with no zero-point energy unless they say so. Against 9 binding energies of H, O and small molecules on Ru, Rh and Ir, derived from measurements, the mean absolute error was 0.33 eV (29% of the mean size) in rev-vdW-DF2, 0.49 (43%) in r²SCAN+rVV10, 0.33 (29%) in optB88-vdW and 0.29 (25%) in RPBE. In rev-vdW-DF2, all of them were too strong. RPBE's error is mostly that of NH₃ and two alkanes, which it binds too weakly or not at all. In rev-vdW-DF2, 7 differences between them of over 0.2 eV (0.61 on average) were 25% off, and 100% had the right sign. So rev-vdW-DF2 missed our pass mark (0.2 eV and 25%, with differences under 50% off and 85% right in sign). Trends between faces are barely tested. No measured case had a halogen, a precursor or a large ligand, or was on Mo or a compound. In all 26 whole reactions that were checked against tabulated enthalpies (of metal halides, carbonyls and RuO₄), all four methods put the way from the gaseous precursor to the film too far uphill, by a mean 1.6 to 1.9 eV a molecule (47% to 57% of the mean size). Their spread doesn't show this error, and how it's shared among the steps is unknown."], "members": [{"member": "Ir(111)", "rev-vdW-DF2": -0.28, "r²SCAN+rVV10": -0.35, "optB88-vdW": -0.23, "RPBE": -0.27}, {"member": "Ir(211)", "rev-vdW-DF2": -0.38, "r²SCAN+rVV10": -0.5, "optB88-vdW": -0.27, "RPBE": -0.34}, {"member": "IrSi(011)", "rev-vdW-DF2": -0.31, "r²SCAN+rVV10": -0.49, "optB88-vdW": -0.14, "RPBE": -0.27}], "agreement": {"margin": 0.05, "all methods but RPBE": {"on_each_member's_sign": {"agree": 3, "disagree": 0}, "on_each_pair's_order": {"agree": 0, "disagree": 1, "too_close_to_tell": 2}}, "all methods": {"on_each_member's_sign": {"agree": 3, "disagree": 0}, "on_each_pair's_order": {"agree": 0, "disagree": 1, "too_close_to_tell": 2}}, "r²SCAN+rVV10 against rev-vdW-DF2": {"on_each_member's_sign": {"agree": 3, "disagree": 0}, "on_each_pair's_order": {"agree": 1, "disagree": 0, "too_close_to_tell": 2}, "mean_difference": -0.123, "mean_absolute_difference_as_percent_of_the_mean_size": 38.1, "mean_absolute_difference_in_changes_between_members_as_percent_of_their_mean_size": 110.0}, "optB88-vdW against rev-vdW-DF2": {"on_each_member's_sign": {"agree": 3, "disagree": 0}, "on_each_pair's_order": {"agree": 1, "disagree": 0, "too_close_to_tell": 2}, "mean_difference": 0.11, "mean_absolute_difference_as_percent_of_the_mean_size": 34.0, "mean_absolute_difference_in_changes_between_members_as_percent_of_their_mean_size": 120.0}, "RPBE against rev-vdW-DF2": {"on_each_member's_sign": {"agree": 3, "disagree": 0}, "on_each_pair's_order": {"agree": 2, "disagree": 0, "too_close_to_tell": 1}, "mean_difference": 0.03, "mean_absolute_difference_as_percent_of_the_mean_size": 9.3, "mean_absolute_difference_in_changes_between_members_as_percent_of_their_mean_size": 30.0}}}, {"quantity": "the barrier, as the rise from the reactants to the highest of them, the top and the products, in eV", "methods_and_checks": ["Plane-wave PAW DFT. rev-vdW-DF2 made the structures and vibrations, from starts that learned potentials proposed, and r²SCAN+rVV10, optB88-vdW and RPBE are single points on those structures. optB88-vdW is close kin to rev-vdW-DF2, so their agreement shows little, and RPBE has no dispersion, so it binds large fragments too weakly. A star marks what is adsorbed. Each fragment is alone in its cell on a clean face, where a film that grows is crowded and rough. Energies are electronic, with no zero-point energy unless they say so. Against 15 barriers of small molecules on Ru, Rh, Ir and NiAl, derived from measurements (three are those of functionals that match molecular beams, one of them RPBE), the mean absolute error was 0.41 eV (46% of the mean size) in rev-vdW-DF2, 0.50 (55%) in r²SCAN+rVV10, 0.35 (39%) in optB88-vdW and 0.16 (18%) in RPBE. On average rev-vdW-DF2 put the 7 from the gas 0.56 eV (77%) too low, the 5 splittings on the surface 0.29 eV (31%) too low and the 3 recombinations 0.28 eV (22%) too high. In rev-vdW-DF2, 29 differences between them of over 0.2 eV (0.87 on average) were 58% off, and 86% had the right sign. So rev-vdW-DF2 missed our pass mark (0.2 eV and 25%, with differences under 50% off and 85% right in sign). RPBE met it. Trends between faces are barely tested. No measured case had a halogen, a precursor or a large ligand, or was on Mo or a silicide. In all 26 whole reactions that were checked against tabulated enthalpies (of metal halides, carbonyls and RuO₄), all four methods put the way from the gaseous precursor to the film too far uphill, by a mean 1.6 to 1.9 eV a molecule (47% to 57% of the mean size). Their spread doesn't show this error, and how it's shared among the steps is unknown."], "members": [{"member": "Ir(111)", "rev-vdW-DF2": 0.5, "r²SCAN+rVV10": 0.5, "optB88-vdW": 0.6, "RPBE": 0.43}, {"member": "Ir(211)", "rev-vdW-DF2": 0.6, "r²SCAN+rVV10": 0.57, "optB88-vdW": 0.66, "RPBE": 0.58}, {"member": "IrSi(011)", "rev-vdW-DF2": 0.91, "r²SCAN+rVV10": 0.83, "optB88-vdW": 1.04, "RPBE": 0.99}], "agreement": {"margin": 0.05, "all methods but RPBE": {"on_each_member's_sign": {"agree": 3, "disagree": 0}, "on_each_pair's_order": {"agree": 3, "disagree": 0}}, "all methods": {"on_each_member's_sign": {"agree": 3, "disagree": 0}, "on_each_pair's_order": {"agree": 3, "disagree": 0}}, "r²SCAN+rVV10 against rev-vdW-DF2": {"on_each_member's_sign": {"agree": 3, "disagree": 0}, "on_each_pair's_order": {"agree": 3, "disagree": 0}, "mean_difference": -0.0367, "mean_absolute_difference_as_percent_of_the_mean_size": 5.5, "mean_absolute_difference_in_changes_between_members_as_percent_of_their_mean_size": 19.5}, "optB88-vdW against rev-vdW-DF2": {"on_each_member's_sign": {"agree": 3, "disagree": 0}, "on_each_pair's_order": {"agree": 3, "disagree": 0}, "mean_difference": 0.0967, "mean_absolute_difference_as_percent_of_the_mean_size": 14.4, "mean_absolute_difference_in_changes_between_members_as_percent_of_their_mean_size": 17.1}, "RPBE against rev-vdW-DF2": {"on_each_member's_sign": {"agree": 3, "disagree": 0}, "on_each_pair's_order": {"agree": 3, "disagree": 0}, "mean_difference": -0.00333, "mean_absolute_difference_as_percent_of_the_mean_size": 8.5, "mean_absolute_difference_in_changes_between_members_as_percent_of_their_mean_size": 36.6}}}]}